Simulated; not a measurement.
{"formula": "Li4Mg2HgTl", "space_group": "P-4m2", "property": "optical response and colour of a metal", "method": {"name": "r²SCAN", "program": "dft", "known_error": "In our tests on 21 metals, its reflectance near 633 nm missed the measured one by 4 percentage points in the median, but by 19 to 28 in copper, TiN and AuAl₂, and in an earlier test by 38 in VN."}, "notes": ["The spectrum is that of independent particles, without local fields or spin–orbit coupling. The free electrons' damping isn't calculated, but taken as 0.1 eV. The transitions between bands are smeared by 0.1 eV, and their lifetimes, which would smooth peaks and dips, are left out.", "A reflectance is a flat surface's at normal incidence, and the colour is that of its mirror reflection in daylight. They and ε are means over polarisations. The film is free-standing and has that mean ε, and the sunlight is AM1.5G. The sphere is far smaller than the wavelength, and a value for a range is a mean over photon energy. The dip is the lowest clear local minimum from 390 to 750 nm, and its place is only rough.", "The lowest plasmon is taken as the first energy at which ε₁ rises through zero with an ε₂ under 2, or under 5 if that zero is sharp. The strongest peak of energy loss can lie far higher."], "structure": {"cell": {"a": 4.767, "c": 6.656}, "sites": [["Li", "1a", 0, 0, 0], ["Li", "1c", 0.5, 0.5, 0.5], ["Li", "2g", 0, 0.5, 0.2455], ["Mg", "2g", 0, 0.5, 0.7577], ["Hg", "1b", 0.5, 0.5, 0], ["Tl", "1d", 0, 0, 0.5]], "relaxed_in": "r²SCAN", "starting_structure": "a calculated one from the Open Quantum Materials Database"}, "values": {"unscreened_plasma_energy_of_free_electrons_eV": 6.2, "least_unscreened_plasma_energy_over_polarisations_eV": 5.82, "polarisation_of_plasmon_and_onset": "none, as they are those of the mean ε", "lowest_plasmon_eV": 2.09, "interband_onset_eV": null, "width_of_clear_window_above_plasmon_eV": 0.0, "reflectance_percent": {"450 nm": 63, "550 nm": 26, "633 nm": 67, "650 nm": 74}, "permittivity_at_633_nm": {"ε1": -4.3, "ε2": 2.5}, "dip_in_reflectance": {"wavelength_nm": 580, "reflectance_percent": 12}, "interband_ε2": {"0.5 eV": 67, "0.75 eV": 36, "1 eV": 15, "1.25 eV": 8.1, "1.5 eV": 4.4, "2 eV": 1.9, "3 eV": 12, "5 eV": 2.7}, "plasmonic_quality_−ε1/ε2_at_633_nm": 1.7, "colour_CIELAB": {"L*": 65, "a*": 25, "b*": -30, "C*": 39}, "sunlight_absorbed_by_an_opaque_piece_percent": 28, "daylight_through_a_10_nm_film_percent": 56, "width_of_hyperbolic_range_eV": 0.0, "absorption_of_a_small_sphere_in_water_um2_per_um3": {"400 to 700 nm": 21, "700 to 1350 nm": 3.3}, "mean_interband_ε2_from_800_to_2500_nm": 22}, "ground_state": {"method": "r²SCAN", "program": "dft", "energy_above_hull_meV_per_atom": 6, "magnetic_order": "none"}, "notes_on_the_results": {"notes": ["The free electrons' plasma energy is 6.20 eV (6.4 across c and 5.8 along c). With the transitions between bands, the lowest plasmon lies at 2.09 eV, where the mean ε₁ rises through zero and ε₂, with the free electrons' part, is 2.2. With such a loss a zero counts only if its width is under a fifth of its energy, and this one's width is 0.12 eV, which depends on the assumed damping. By axis, the lowest plasmons are: 2.09 eV across c and 2.11 eV along c.", "Up to 8 eV, the mean ε₂ of the transitions between bands has a local peak of 24 at 2.6 eV. It is already over 1 at 0.3 eV, the lowest energy that is looked at, so no onset is given. It is over 1 at the plasmon, so no clear window, in which it would stay under 1, opens there.", "At 633 nm, depending on the polarisation, it reflects 65% across c and 73% along c, a contrast of 8 points.", "Between 0.5 and 5 eV, a small sphere of it in water absorbs with its most prominent peak at 1.99 eV, where its cross-section for each volume is 87 μm² per μm³ and ε is −3.8 + 2.1i for the polarisation that absorbs most. By 5 eV that cross-section has risen further, to 185. The sphere's plasmon needs ε₁ near −3.5 and a small ε₂."]}, "run_times": {"this_property": ["r²SCAN single point with independent-particle optics (8 atoms, 392 k-points, 196-point k-mesh for the optics, 79 bands, k·p interpolation between the k-points): 80 s on 4 vCPUs (Intel Xeon)."]}}